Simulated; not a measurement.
{"formula": "HgBiAs", "space_group": "P3m1", "property": "optical response and colour of a metal", "method": {"name": "r²SCAN+rVV10", "program": "dft", "known_error": "In our tests on 21 metals, its reflectance near 633 nm missed the measured one by 4 percentage points in the median, but by 19 to 28 in copper, TiN and AuAl₂, and in an earlier test by 38 in VN."}, "notes": ["The spectrum is that of independent particles, without local fields or spin–orbit coupling. The free electrons' damping isn't calculated, but taken as 0.1 eV. The transitions between bands are smeared by 0.1 eV, and their lifetimes, which would smooth peaks and dips, are left out.", "A reflectance is a flat surface's at normal incidence, and the colour is that of its mirror reflection in daylight. They and ε are means over polarisations. The film is free-standing and has that mean ε, and the sunlight is AM1.5G. The sphere is far smaller than the wavelength, and a value for a range is a mean over photon energy.", "The lowest plasmon is taken as the first energy at which ε₁ rises through zero with an ε₂ under 2, or under 5 if that zero is sharp. The strongest peak of energy loss can lie far higher."], "structure": {"cell": {"a": 4.116, "c": 5.602}, "sites": [["Hg", "1a", 0, 0, 0], ["Bi", "1b", "1/3", "2/3", 0.3952], ["As", "1c", "2/3", "1/3", 0.6705]], "relaxed_in": "r²SCAN+rVV10", "starting_structure": "a calculated one from the Alexandria database"}, "values": {"unscreened_plasma_energy_of_free_electrons_eV": 4.72, "least_unscreened_plasma_energy_over_polarisations_eV": 4.44, "polarisation_of_plasmon_and_onset": "along c", "lowest_plasmon_eV": 6.63, "interband_onset_eV": null, "reflectance_percent": {"450 nm": 70, "550 nm": 69, "633 nm": 72, "650 nm": 70}, "permittivity_at_633_nm": {"ε1": -12, "ε2": 55}, "interband_ε2": {"0.5 eV": 39, "0.75 eV": 25, "1 eV": 24, "1.25 eV": 32, "1.5 eV": 40, "2 eV": 50, "3 eV": 16, "5 eV": 3.1}, "plasmonic_quality_−ε1/ε2_at_633_nm": 0.21, "colour_CIELAB": {"L*": 87, "a*": 1, "b*": 1, "C*": 1}, "sunlight_absorbed_by_an_opaque_piece_percent": 34, "daylight_through_a_10_nm_film_percent": 10, "width_of_hyperbolic_range_eV": 0.0, "absorption_of_a_small_sphere_in_water_um2_per_um3": {"400 to 700 nm": 8.6, "700 to 1350 nm": 3.1}, "mean_interband_ε2_from_800_to_2500_nm": 30}, "ground_state": {"method": "r²SCAN+rVV10", "program": "dft", "energy_above_hull_meV_per_atom": 84, "magnetic_order": "none"}, "notes_on_the_results": {"notes": ["The free electrons' plasma energy is 4.72 eV (4.4 across c and 5.2 along c). The plasmon is given for light polarised along c, where the crystal conducts best. That polarisation's ε₁ first rises through zero at 1.07 eV, but with an ε₂ of 27 that is too damped to count as a plasmon. The lowest zero that is sharp, or has little loss, is the plasmon at 6.63 eV. By axis, the lowest plasmons are: none under 8 eV (a zero at 0.75 eV is too damped) across c and 6.63 eV (a zero at 1.07 eV is too damped) along c.", "Up to 8 eV, the mean ε₂ of the transitions between bands has local peaks of 44 at 0.4 eV, 58 at 1.9 eV and 3.1 at 7.2 eV. For light polarised along c, the ε₂ of the transitions between bands is already over 1 at 0.3 eV, the lowest energy that is looked at, so no onset is given. A clear window, in which it stays under 1 just above the plasmon, is looked for only where the plasmon lies under 5 eV.", "At 633 nm, depending on the polarisation, it reflects 73% across c and 68% along c, a contrast of 5 points.", "The absorption of a small sphere of it in water has no strong, clear peak between 0.5 and 5 eV, but rises to 150 μm² per μm³ by 5 eV. The sphere's plasmon needs ε₁ near −3.5 and a small ε₂.", "From 0.75 eV to 1.06 eV, ε₁ is negative for one polarisation and positive for another, and that is the widest of several such stretches. But to count as hyperbolic it has to be larger in size than ε₂ in both, and no such range is 0.05 eV wide. Within that stretch it comes nearest at 0.88 eV, where ε is 11 + 26i across c and −12 + 28i along c."]}, "run_times": {"this_property": ["r²SCAN+rVV10 single point with independent-particle optics (3 atoms, 864 k-points, 24 empty bands): 12 min on 4 vCPUs (AMD EPYC)."]}}